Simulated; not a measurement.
{"material": "amorphous SiO₂/largely crystalline HfO₂ with an oxide layer of 75% B and 25% Ce", "family": "dipole layers between amorphous silica and largely crystalline hafnia", "design": {"dopant": "B", "codopant": "Ce", "share": 25}, "added_cations_1e14_per_cm2": {"B": 5.44, "Ce": 1.81}, "method": "Learned potentials made this structure. NEP89 quenched the two films, and PET-MAD relaxed them, and then, with every mass set to 25 u, melted the middle of the stack at 5000 K, held it at 3200 K for 4.5 ps, cooled it to 1400 K in 9 ps and then to 100 K, and relaxed it. r²SCAN at 500 eV (PAW, Γ point, dipole correction) then relaxed it for up to 12 steps, towards 0.12 eV/Å. Atoms tagged 0 stayed where the potentials put them, and those tagged 2 moved as one body. The undoped stacks' and crystalline oxides' values were calculated beforehand in the DFT code, with the same PAW files. A threshold shift is the vacuum step of a blank, which is the same stack with a layer of HfO₂, less this stack's.", "check_against_measurements": "This method missed its check: for six elements, differences between mean shifts were 0.32 V off, where 0.25 was allowed and predicting no change gives 0.44. That supports a large change's direction, and not its size. The other quantities are unchecked. No measured shift was compared for B. No measured shift was compared for Ce.", "limits": "There is no silicon channel, gate metal or fixed charge, and the layer was put at the interface by hand. The potentials have no explicit long-range electrostatics. PET-MAD's energies favour large dipoles more than r²SCAN's do, so it probably exaggerates differences between layers. The slab's free faces can set its gap. The melt's height is fixed by an assumed volume for each oxide, which the added thickness mostly repeats.", "note": "This is one small glass. Its step scatters from glass to glass by 0.6 to 1.2 V, depending on the layer, so only the mean of many is a prediction. A state's shares are as the DFT code divides it among the atoms, and another division would give other shares.", "zero_of_the_shifts": "The blank only adds HfO₂ to HfO₂, which should shift nothing, yet its vacuum step lies 0.26 ± 0.05 V from that of the stack with no layer, for an unknown cause. So the zero of these shifts is unsure by about that much, and those from the blank were mostly more negative than the measured ones.", "threshold_shift_of_all_cells_V": {"mean": -0.508, "standard_error": 0.073, "cells": 122, "mean_from_the_stack_with_no_layer": -0.241}, "r2SCAN": {"vacuum_step_hafnia_less_silica_eV": -0.703, "slab_gap_eV": 0.72, "highest_filled_state_shares": {"O": 0.94, "Si": 0.0, "Hf": 0.06, "B": 0.0, "Ce": 0.0}, "lowest_empty_state_shares": {"O": 0.03, "Si": 0.0, "Hf": 0.0, "B": 0.0, "Ce": 0.97}, "threshold_shift_V": -0.759, "largest_force_left_eV_per_angstrom": 0.037, "dopants": {"B": {"effective_coordination_number": 2.96, "oxygen_bond_angstrom": 1.372, "share_of_its_oxygens_on_Si": 0.06, "share_of_its_oxygens_on_Hf": 0.75}, "Ce": {"effective_coordination_number": 5.02, "oxygen_bond_angstrom": 2.276, "share_of_its_oxygens_on_Si": 0.0, "share_of_its_oxygens_on_Hf": 0.78}}, "Si_O_Si_bridges": 46, "oxygens_on_one_Si": 4, "O_O_bonds": 0}, "structure_from_the_learned_potentials": {"cell_angstrom": [10.5, 10.5, 29.0], "elements": "O Si O O O O O O O O O O O Si Si Si O O Si Si O O O O Si Si O Si Si O Si O Si O O O O Si O Si Si O O O Si O O O O O Si O O O O O O O Si O Si O Si O O Si Si Si Si O O O Hf O O Hf Hf O O O O O O O O O O O O Hf O O O Hf O Hf O O O O O O Hf O Hf O O Hf Hf Hf O O Hf O O O Hf Hf O O O O Hf O Hf Hf O Hf O Hf O Hf O O Hf Hf O O O Hf O O O Hf O O O O B O Ce B B Ce O O B O O O B O O O B", "tags": "011001110001000011001101111100011001001110000010100101100001111000110011111211222221112122211112112122211122112122221122112121221122211222111212111111111111111111111", "positions_angstrom": [[9.02, 7.674, 6.151], [8.627, 8.824, 12.281], [3.519, 5.368, 10.532], [6.569, 7.898, 8.761], [5.704, 0.952, 7.802], [3.09, 7.722, 10.997], [8.792, 7.529, 13.217], [2.333, 1.878, 9.688], [7.184, 9.766, 6.213], [5.627, 4.313, 5.585], [6.888, 3.154, 7.469], [1.404, 3.754, 11.517], [9.786, 10.264, 6.11], [10.114, 6.482, 6.489], [3.222, 9.884, 6.431], [6.782, 3.162, 5.841], [9.898, 9.814, 12.58], [4.568, 9.732, 11.649], [4.653, 4.762, 6.85], [9.652, 3.538, 6.125], [5.854, 6.281, 10.556], [2.108, 9.538, 12.803], [3.261, 10.345, 7.983], [5.505, 2.481, 9.84], [9.18, 6.074, 13.802], [2.477, 6.563, 10.044], [2.147, 9.89, 10.275], [0.812, 0.041, 12.942], [9.175, 4.836, 8.747], [6.327, 1.685, 5.35], [5.993, 0.391, 6.278], [6.761, 10.11, 10.108], [3.027, 9.245, 11.476], [0.166, 2.249, 5.984], [3.303, 5.57, 6.426], [10.027, 6.109, 15.198], [5.41, 5.811, 7.816], [2.508, 6.942, 6.843], [3.578, 2.262, 11.848], [5.116, 2.513, 11.402], [7.667, 8.913, 9.444], [2.224, 7.022, 8.435], [3.272, 8.268, 6.35], [9.987, 6.098, 8.081], [8.67, 9.215, 6.641], [1.891, 0.118, 5.809], [8.564, 8.368, 10.707], [4.352, 3.371, 7.687], [5.956, 3.409, 14.54], [10.084, 5.055, 5.678], [0.534, 0.724, 6.513], [9.735, 4.357, 10.176], [1.067, 7.062, 6.131], [1.064, 1.284, 11.948], [10.038, 5.28, 12.654], [8.748, 9.251, 8.263], [8.274, 3.358, 5.269], [9.363, 3.619, 7.708], [5.638, 2.512, 8.275], [5.499, 4.003, 11.816], [6.116, 10.274, 11.606], [4.987, 7.359, 15.677], [0.286, 4.895, 11.274], [4.597, 10.316, 5.71], [0.81, 0.624, 8.142], [6.348, 6.304, 9.016], [2.078, 2.318, 11.233], [4.858, 5.479, 11.548], [2.168, 0.381, 9.032], [7.698, 5.417, 9.011], [7.182, 9.536, 12.595], [1.018, 6.186, 10.627], [8.722, 4.793, 16.321], [0.023, 8.791, 19.979], [8.884, 8.628, 18.003], [1.985, 0.75, 23.298], [0.223, 7.593, 18.311], [9.191, 6.195, 17.844], [3.734, 7.149, 23.73], [3.734, 9.956, 23.67], [7.233, 9.958, 23.678], [7.236, 1.899, 23.728], [3.734, 4.707, 23.676], [7.166, 8.684, 19.924], [7.124, 0.814, 19.949], [1.948, 0.654, 19.209], [8.974, 4.753, 21.722], [5.718, 0.772, 15.571], [8.983, 7.474, 21.914], [8.983, 0.752, 23.3], [5.483, 10.001, 21.717], [7.928, 2.746, 16.383], [0.31, 3.478, 20.071], [5.678, 10.057, 19.341], [3.727, 9.556, 19.888], [1.984, 6.001, 23.303], [5.647, 8.432, 17.738], [3.7, 3.558, 20.132], [8.973, 10.002, 21.716], [8.079, 0.186, 15.621], [7.232, 4.709, 23.684], [5.483, 4.753, 21.721], [5.485, 0.752, 23.302], [8.159, 2.407, 13.734], [7.569, 2.267, 18.491], [1.566, 6.035, 17.569], [3.734, 1.897, 23.728], [0.235, 3.338, 22.202], [0.728, 2.039, 18.627], [2.169, 4.957, 19.469], [1.982, 4.749, 21.72], [9.116, 3.719, 18.161], [3.736, 8.587, 22.199], [1.985, 2.222, 21.911], [5.484, 7.474, 21.917], [1.982, 9.998, 21.715], [5.368, 4.588, 19.594], [9.126, 4.985, 19.676], [0.232, 9.956, 23.668], [0.235, 7.149, 23.728], [0.488, 1.342, 16.669], [1.152, 8.892, 17.133], [0.235, 8.586, 22.198], [6.891, 5.809, 16.679], [7.234, 3.342, 22.205], [8.856, 9.922, 19.614], [7.236, 7.15, 23.731], [3.735, 3.338, 22.202], [9.409, 1.16, 18.812], [9.35, 1.704, 15.35], [0.236, 1.898, 23.727], [8.983, 6.003, 23.305], [5.487, 2.224, 21.916], [3.458, 8.653, 16.933], [7.334, 7.28, 18.099], [5.485, 6.002, 23.306], [8.984, 2.226, 21.914], [0.233, 4.707, 23.673], [3.962, 4.617, 15.743], [5.541, 5.606, 14.93], [5.704, 3.225, 18.056], [1.984, 7.472, 21.913], [2.37, 2.319, 15.466], [7.234, 8.591, 22.202], [4.838, 6.05, 13.065], [2.005, 3.511, 17.954], [3.938, 5.882, 19.181], [7.346, 3.531, 20.093], [2.324, 9.362, 16.671], [10.263, 3.601, 15.554], [4.409, 2.207, 16.446], [4.686, 8.146, 16.734], [3.204, 0.149, 19.215], [1.738, 4.643, 15.963], [0.635, 0.707, 14.442], [6.017, 1.336, 12.051], [7.063, 2.907, 14.142], [7.819, 5.303, 14.328], [6.821, 0.415, 17.615], [0.374, 6.087, 19.809], [1.569, 1.115, 15.701], [7.176, 5.959, 19.537], [4.198, 0.776, 18.436], [2.493, 0.073, 16.026], [6.875, 0.405, 16.214]]}, "structure_after_r2SCAN": {"cell_angstrom": [10.5, 10.5, 29.0], "elements": "O Si O O O O O O O O O O O Si Si Si O O Si Si O O O O Si Si O Si Si O Si O Si O O O O Si O Si Si O O O Si O O O O O Si O O O O O O O Si O Si O Si O O Si Si Si Si O O O Hf O O Hf Hf O O O O O O O O O O O O Hf O O O Hf O Hf O O O O O O Hf O Hf O O Hf Hf Hf O O Hf O O O Hf Hf O O O O Hf O Hf Hf O Hf O Hf O Hf O O Hf Hf O O O Hf O O O Hf O O O O B O Ce B B Ce O O B O O O B O O O B", "tags": "011001110001000011001101111100011001001110000010100101100001111000110011111211222221112122211112112122211122112122221122112121221122211222111212111111111111111111111", "positions_angstrom": [[9.02, 7.674, 6.151], [8.608, 8.77, 12.219], [3.506, 5.307, 10.443], [6.569, 7.898, 8.761], [5.704, 0.952, 7.802], [3.124, 7.672, 10.959], [8.779, 7.497, 13.172], [2.374, 1.875, 9.665], [7.184, 9.766, 6.213], [5.627, 4.313, 5.585], [6.888, 3.154, 7.469], [1.411, 3.728, 11.501], [9.786, 10.264, 6.11], [10.114, 6.482, 6.489], [3.222, 9.884, 6.431], [6.782, 3.162, 5.841], [9.899, 9.749, 12.427], [4.587, 9.699, 11.594], [4.653, 4.762, 6.85], [9.652, 3.538, 6.125], [5.832, 6.271, 10.541], [2.116, 9.477, 12.734], [3.261, 10.345, 7.983], [5.474, 2.434, 9.831], [9.125, 6.021, 13.713], [2.479, 6.531, 10.014], [2.163, 9.855, 10.243], [0.808, -0.041, 12.796], [9.175, 4.836, 8.747], [6.327, 1.685, 5.35], [5.993, 0.391, 6.278], [6.792, 10.125, 10.087], [3.059, 9.196, 11.424], [0.166, 2.249, 5.984], [3.303, 5.57, 6.426], [9.933, 6.034, 15.127], [5.41, 5.811, 7.816], [2.508, 6.942, 6.843], [3.566, 2.239, 11.863], [5.1, 2.484, 11.389], [7.663, 8.908, 9.426], [2.224, 7.022, 8.435], [3.272, 8.268, 6.35], [9.987, 6.098, 8.081], [8.67, 9.215, 6.641], [1.891, 0.118, 5.809], [8.529, 8.289, 10.664], [4.352, 3.371, 7.687], [5.908, 3.279, 14.389], [10.084, 5.055, 5.678], [0.534, 0.724, 6.513], [9.746, 4.328, 10.156], [1.067, 7.062, 6.131], [1.053, 1.234, 11.843], [10.048, 5.248, 12.612], [8.748, 9.251, 8.263], [8.274, 3.358, 5.269], [9.363, 3.619, 7.708], [5.638, 2.512, 8.275], [5.495, 3.982, 11.755], [6.126, 10.257, 11.576], [4.844, 7.2, 15.527], [0.296, 4.869, 11.244], [4.597, 10.316, 5.71], [0.81, 0.624, 8.142], [6.348, 6.304, 9.016], [2.085, 2.297, 11.206], [4.817, 5.439, 11.481], [2.168, 0.381, 9.032], [7.698, 5.417, 9.011], [7.185, 9.504, 12.555], [1.028, 6.164, 10.617], [8.631, 4.653, 16.136], [-0.035, 8.61, 19.682], [8.795, 8.479, 17.723], [1.923, 0.546, 23.024], [0.141, 7.441, 18.016], [9.086, 6.038, 17.647], [3.672, 6.944, 23.456], [3.672, 9.751, 23.397], [7.171, 9.753, 23.404], [7.174, 1.695, 23.455], [3.672, 4.502, 23.402], [7.104, 8.506, 19.662], [7.071, 0.633, 19.686], [1.87, 0.489, 18.931], [8.912, 4.549, 21.448], [5.605, 0.583, 15.295], [8.921, 7.27, 21.641], [8.921, 0.548, 23.027], [5.421, 9.797, 21.443], [7.855, 2.597, 16.147], [0.244, 3.317, 19.816], [5.598, 9.888, 19.105], [3.648, 9.392, 19.617], [1.922, 5.796, 23.029], [5.563, 8.285, 17.539], [3.64, 3.383, 19.844], [8.911, 9.797, 21.443], [7.99, 0.066, 15.36], [7.17, 4.504, 23.41], [5.421, 4.548, 21.448], [5.423, 0.547, 23.028], [8.117, 2.346, 13.519], [7.508, 2.085, 18.249], [1.496, 5.884, 17.297], [3.672, 1.692, 23.454], [0.173, 3.133, 21.929], [0.649, 1.891, 18.399], [2.12, 4.796, 19.226], [1.92, 4.544, 21.446], [9.072, 3.549, 17.919], [3.674, 8.382, 21.926], [1.923, 2.018, 21.637], [5.422, 7.269, 21.643], [1.92, 9.793, 21.441], [5.309, 4.414, 19.331], [9.076, 4.824, 19.434], [0.17, 9.752, 23.394], [0.173, 6.944, 23.454], [0.412, 1.273, 16.45], [1.052, 8.744, 16.809], [0.173, 8.381, 21.925], [6.778, 5.629, 16.503], [7.172, 3.138, 21.932], [8.796, 9.746, 19.351], [7.174, 6.946, 23.457], [3.673, 3.133, 21.928], [9.339, 0.988, 18.552], [9.271, 1.579, 15.127], [0.174, 1.693, 23.454], [8.921, 5.798, 23.032], [5.425, 2.02, 21.643], [3.384, 8.598, 16.75], [7.251, 7.129, 17.908], [5.423, 5.797, 23.032], [8.922, 2.021, 21.64], [0.171, 4.502, 23.4], [3.889, 4.419, 15.584], [5.445, 5.458, 14.82], [5.632, 3.048, 17.778], [1.922, 7.267, 21.639], [2.292, 2.22, 15.222], [7.172, 8.387, 21.929], [4.705, 5.99, 12.987], [1.919, 3.365, 17.696], [3.88, 5.718, 18.911], [7.27, 3.347, 19.819], [2.238, 9.264, 16.445], [10.167, 3.496, 15.29], [4.327, 2.014, 16.246], [4.579, 8.018, 16.566], [3.128, -0.008, 18.961], [1.648, 4.486, 15.729], [0.592, 0.606, 14.281], [5.997, 1.309, 12.04], [7.021, 2.808, 13.971], [7.753, 5.227, 14.149], [6.705, 0.281, 17.341], [0.323, 5.924, 19.525], [1.487, 1.027, 15.483], [7.099, 5.784, 19.319], [4.131, 0.648, 18.215], [2.425, 0.005, 15.855], [6.772, 0.253, 15.944]]}, "run_times": ["melt and quench of 2 cells with the learned potential PET-MAD, 64 runs (165 atoms): 2,127 to 4,550 s each on 4 vCPUs (AMD EPYC, Intel Xeon).", "r²SCAN relaxation, 126 runs (165 atoms): 375 to 9,217 s each on 16 vCPUs (AMD EPYC, Intel Xeon).", "HSE06 single point, 3 runs (165 atoms): 893 to 955 s each on 16 vCPUs (Intel Xeon).", "r²SCAN relaxation, with no result as it passed its time limit: 21,604 s on 16 vCPUs (Intel Xeon)."]}